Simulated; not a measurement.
{"formula": "La3Co2Sn7", "space_group": "Cmmm", "property": "Mössbauer parameters", "of": {"nucleus": "119Sn"}, "method": {"name": "r²SCAN", "program": "dft", "known_error": "In our tests its isomer shifts missed 27 measured ones by 0.12 mm/s on average, and its splittings were typically a quarter off, and too large for tin(II)."}, "notes": ["The parameters are for atoms at rest. Velocities are for the γ ray of 23.87 keV. The splitting has the sign of eQVzz, for the excited level's tabulated quadrupole moment Q of −132 mb (Stone, IAEA, INDC(NDS)-0833, 2021). A site's number counts its element's sites in the structure's order.", "The hyperfine field rests on the calculated magnetic order, leaves out its orbital and dipolar parts, and isn't given as a value. At Sb in Pd₂MnSb it was 15% too large (Phys. Rev. C 13, OSTI 7362589).", "The isomer shift is against CaSnO₃ or SnO₂, from the density at the nucleus by a straight line that is fitted to the measured shifts of 27 sites. How well it ranks similar crystals hasn't been tested.", "Spin–orbit coupling is left out, which can move the gradients at and beside Sn. In our tests it moved some heavy elements' by next to nothing, and Bi's in Bi₂Se₃ by over half.", "The gradients are those of the magnetic state, whose order, uneven filling of the orbitals or slight distortion can give a site a gradient or an asymmetry that the structure's symmetry forbids.", "The remaining notes are on the crystal's structure and ground state.", "r²SCAN puts the magnetic metals Cr, Fe and Co too low in energy beside many of their compounds, so one that has been made can seem unstable, most of all where that element is among its competing phases."], "caution": "The crystal's structure or ground state is in some doubt; see the notes after the results.", "values": {"sites": {"Sn1": {"isomer_shift_mm_per_s": 2.4, "quadrupole_splitting_mm_per_s": -1.38, "Vzz_1e21_V_per_m2": 16.7, "asymmetry": 0.06, "Vzz_axis": "along b", "contact_hyperfine_field_T": null}, "Sn2": {"isomer_shift_mm_per_s": 1.9, "quadrupole_splitting_mm_per_s": -1.09, "Vzz_1e21_V_per_m2": 12.8, "asymmetry": 0.37, "Vzz_axis": "along a", "contact_hyperfine_field_T": null}, "Sn3": {"isomer_shift_mm_per_s": 2.05, "quadrupole_splitting_mm_per_s": -2.04, "Vzz_1e21_V_per_m2": 24.2, "asymmetry": 0.32, "Vzz_axis": "along c", "contact_hyperfine_field_T": null}, "Sn4": {"isomer_shift_mm_per_s": 2.03, "quadrupole_splitting_mm_per_s": -1.9, "Vzz_1e21_V_per_m2": 22.7, "asymmetry": 0.25, "Vzz_axis": "along a", "contact_hyperfine_field_T": null}}, "mean_isomer_shift_mm_per_s": 2.05}, "structure": {"cell": {"a": 4.62, "b": 27.691, "c": 4.639}, "sites": [["La", "2a", 0, 0, 0], ["La", "4j", 0, 0.3152, 0.5], ["Co", "4i", 0, 0.1271, 0], ["Sn", "2c", 0.5, 0, 0.5], ["Sn", "4i", 0, 0.2174, 0], ["Sn", "4i", 0, 0.4094, 0], ["Sn", "4j", 0, 0.0907, 0.5]], "relaxed_in": "r²SCAN", "starting_structure": "a measured one from the Crystallography Open Database"}, "ground_state": {"method": "r²SCAN", "program": "dft", "energy_above_hull_meV_per_atom": 4, "magnetic_order": "ferromagnetic"}, "notes_on_the_results": {"notes": ["At Sn1 the calculation gives a contact hyperfine field of +15.4 T, counted as positive along the crystal's net spin moment.", "At Sn2 the calculation gives a contact hyperfine field of −0.3 T, counted as positive along the crystal's net spin moment.", "At Sn3 the calculation gives a contact hyperfine field of +2.1 T, counted as positive along the crystal's net spin moment.", "At Sn4 the calculation gives a contact hyperfine field of +7.1 T, counted as positive along the crystal's net spin moment.", "By Löwdin's projections, Sn1's valence shell holds 1.48 s and 2.51 p electrons, of which the p orbital along the axis of Vzz holds 0.74 electrons, and the two across it 0.89 each on average; Sn3's valence shell holds 1.44 s and 2.71 p electrons, of which the p orbital along the axis of Vzz holds 0.75 electrons, and the two across it 0.98 each on average; Sn4's valence shell holds 1.44 s and 2.71 p electrons, of which the p orbital along the axis of Vzz holds 0.76 electrons, and the two across it 0.97 each on average. These counts move charge from anions to cations, so they compare only between sites with like neighbours, and to about 0.03 electron. In our tests such counts followed large changes of a gradient, but not always those of about 10%. In a few test crystals an s electron was worth about +3.6 mm/s of shift, and a p electron −0.4.", "The remaining notes are on the crystal's structure and ground state.", "DFT often gives a metal weak moments that the real one lacks, so this one's may not be real."]}, "run_times": {"this_property": ["r²SCAN single point with electric field gradients, 2 runs (12 atoms, spin-polarised): 46 s (432 k-points) and 86 s (630 k-points) on 16 vCPUs (AMD EPYC).", "r²SCAN single point (12 atoms, 480 k-points, spin-polarised): 74 s on 16 vCPUs (AMD EPYC).", "Together these used 55 vCPU-minutes."]}}